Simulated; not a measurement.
{"formula": "Zr2Br3Cl3", "space_group": "P-62m", "property": "refractive index and optical absorption", "method": {"name": "r²SCAN+rVV10 by independent particles, moved to HSE06's gap, without excitons, local fields, phonons or spin–orbit coupling", "program": "dft", "known_error": "In our tests on 54 crystals with direct gaps over 1.2 eV, it missed the refractive index measured below the gap by 3% on average, while Abbe numbers were about a quarter too high, and absorption near the edge was often only half the measured."}, "notes": ["Local fields would lower the index and the absorption most for light polarised perpendicular to its chains.", "The onsets share the error of HSE06's gap. In our tests on 150 semiconductors to which it gave 1 to 4 eV, HSE06 missed the measured gap by 0.3 eV on average, and was up to about 1 eV too narrow in ionic ones."], "caution": "The crystal's structure or ground state is in some doubt; see the notes after the results.", "structure": {"cell": {"a": 6.585, "c": 6.156}, "sites": [["Zr", "2e", 0, 0, 0.2638], ["Br", "3f", 0.3295, 0, 0], ["Cl", "3g", 0.6851, 0, 0.5]], "relaxed_in": "r²SCAN+rVV10", "starting_structure": "a calculated one from the Open Quantum Materials Database"}, "values": {"refractive_index_at_long_wavelengths": 2.65, "electronic_permittivity": 7.96, "refractive_index_at_589_nm": 1.61, "refractive_index_at_589_nm_by_polarisation": {"across c": 2.01, "along c": 0.81}, "birefringence_at_long_wavelengths": 2.053, "birefringence_at_589_nm": 1.203, "abbe_number": null, "onset_of_direct_absorption_at_1_per_μm_eV": 1.28, "onset_above_band_gap_eV": 0.26, "onset_of_direct_absorption_at_10_per_μm_eV": 1.33, "direct_absorption_at_589_nm_per_μm": 22, "efficiency_of_an_ideal_solar_cell_0.5_μm_thick_by_direct_absorption_percent": 26.7}, "ground_state": {"method": "r²SCAN+rVV10", "program": "dft", "energy_above_hull_meV_per_atom": 11, "magnetic_order": "none"}, "notes_on_the_results": {"notes": ["Every transition is moved up by 0.51 eV, which makes the least direct gap 1.09 eV, as in HSE06. The band gap in HSE06 is 1.03 eV, and without phonons nothing is absorbed between the two.", "The transition across r²SCAN+rVV10's least direct gap, at L, is forbidden or nearly so: its Kane energy 2|p|²/m is under 0.01 eV. The first transition at that point whose mean Kane energy is 1 eV or more lies 0.30 eV higher.", "Some polarisation reaches 1 per μm at 1.27 eV, and at 3.14 eV all of them do, a spread of 1.87 eV. By axis, it is first reached at 3.14 eV across c and 1.27 eV along c.", "Up to 8 eV, the mean ε₂, smoothed by 0.1 eV, has peaks of 22 at 1.4 eV, 4.7 at 5.5 eV and 6.1 at 7.6 eV.", "Light of 589 nm lies above the direct gap, so the index there is the real part of a complex one, which we haven't tested and which can change fast with the wavelength. The mean index doesn't rise from 656 nm to 486, where it is 1.74 and 1.52, so it has no Abbe number.", "The mean indices, the absorption, its onsets and the efficiency are from n and k averaged over the three principal polarisations, whose permittivities are the eigenvalues of the complex tensor. The electronic permittivity is the mean of those eigenvalues in the static limit, and so needn't be the mean index squared. At 589 nm the three polarisations have indices of 0.81, 2.01 and 2.01, and coefficients 4πk/λ of 66, 0.26 and 0.26 per μm. Where the polarisations differ much, a real film or powder can be far from their mean, depending on its grains' size and orientation. For the first polarisation, ε₁ is negative, and a flat face would reflect 75% of the light, so the coefficient says how fast light dies away inside the crystal, and not how much of a beam is absorbed. Strong transitions at lower photon energies push at least one polarisation's ε₁ near or below zero there. Local fields and those transitions' lifetimes would move and weaken that resonance, so the values at this wavelength are only rough.", "Sunlight (AM1.5G) offers 46.7 mA/cm² above the band gap of 1.03 eV, of which a film 500 nm thick on a mirror, with no reflection at its front, absorbs 39.5 by direct transitions. With only the radiative loss of a perfect absorber with that gap, a film's efficiency would be 26.7%.", "The remaining notes are on the crystal's structure and ground state.", "In r²SCAN+rVV10, a gap as narrow as this crystal's is often half the real one, or less."]}, "run_times": {"this_property": ["HSE06 single point with band energies (8 atoms, 80 k-points, bands at 4 k-points): 31 s on 16 vCPUs (Intel Xeon).", "r²SCAN+rVV10 single point with independent-particle optics (8 atoms, 162 k-points, 85 bands, k·p interpolation between the k-points): 70 s on 4 vCPUs (Intel Xeon).", "r²SCAN+rVV10 single point with independent-particle optics (8 atoms, 162 k-points, 1 k-point for the optics, 24 empty bands): 43 s on 4 vCPUs (Intel Xeon).", "Together these used 16 vCPU-minutes."]}}